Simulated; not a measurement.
{"formula": "Na2CuIrF7", "space_group": "Imma", "property": "orbital make-up of the electronic states", "method": {"name": "r²SCAN, with Löwdin's projections of the states", "program": "our DFT code", "known_error": "In our tests on 61 crystals, our DFT code and VASP agreed within 0.05 eV on a centre and 1 point on a share nine times in ten, but another choice of orbitals often changes a share by 10 to 60% of itself, and typically moves a centre by 0.1 eV, or by 0.3 for an early metal's d and 0.7 for a metal's p."}, "notes": ["Our DFT code projects the states on free atoms' orbitals, made orthogonal by Löwdin's method, and our own script averages over energy, so counts and shares are approximate.", "A shell's centre is the mean energy of the middle 80% of its filled states, over all its element's atoms, and its marks are the means around their 10% and 90% points. Its count includes its share of the bonds, so a formally empty shell has one too.", "What a shell has below the lowest energy that is counted, as in the 2s bands of N, O and F, is left out, so its count can be short.", "Energies are from the valence-band top, and states are counted down to −12 eV. A shell may have gaps between its marks, so its centre is a mean and needn't be a level. Weight in a distant band can pull a mark far out, and the centre too.", "The shares of the highest filled and the lowest empty state are means over any states that are degenerate with them. Those within 0.3 eV can differ, since a flatter band nearby can outweigh that state.", "The rest of the states lies in shells that aren't named, such as most elements' outer s, or in no orbital, as between the atoms. Most metals' empty p shells aren't projected on, so their neighbours' counts and shares take in part of that weight.", "These states are calculated without spin–orbit coupling, which would split Ir 5d, and could mix or swap the make-up of the band edges.", "The remaining notes are on the crystal's structure and ground state.", "The ground state's two gaps alone don't show whether spin–orbit coupling has inverted the bands.", "With spin–orbit coupling a gap in r²SCAN is usually too narrow, unless the bands are inverted, so it needn't be nearer the real one than the gap without.", "r²SCAN can choose the wrong magnetic order, or give one to a crystal that really has none."], "caution": "The crystal's structure or ground state is in some doubt; see the notes after the results.", "values": {"filled_shells": {"Cu 3d": {"electrons_per_atom": 9.1, "centre_eV": -2.68, "lower_mark_eV": -6.0, "upper_mark_eV": -1.2}, "Ir 5d": {"electrons_per_atom": 6.9, "centre_eV": -1.96, "lower_mark_eV": -6.9, "upper_mark_eV": -0.2}, "F 2p": {"electrons_per_atom": 5.7, "centre_eV": -5.27, "lower_mark_eV": -7.1, "upper_mark_eV": -3.4}}, "shares_within_0.3_eV_of_the_valence_band_top_percent": {"Ir 5d": 70, "F 2p": 22, "Cu 3d": 7, "the rest": 2}, "shares_within_0.3_eV_of_the_conduction_band_bottom_percent": {"Cu 3d": 71, "F 2p": 19, "Ir 5d": 6, "the rest": 4}, "shares_of_the_highest_filled_state_percent": {"Ir 5d": 58, "F 2p": 24, "Cu 3d": 17, "the rest": 2}, "shares_of_the_lowest_empty_state_percent": {"Cu 3d": 77, "F 2p": 18, "Ir 5d": 1, "the rest": 4}}, "structure": {"cell": {"a": 7.155, "b": 10.46, "c": 7.434}, "sites": [["Na", "4a", 0, 0, 0], ["Na", "4c", 0.25, 0.25, 0.25], ["Cu", "4d", 0.25, 0.25, 0.75], ["Ir", "4b", 0, 0, 0.5], ["F", "4e", 0, 0.25, 0.8236], ["F", "8h", 0, 0.0974, 0.2653], ["F", "16j", 0.2163, 0.1177, 0.5455]], "relaxed_in": "r²SCAN", "starting_structure": "a calculated one from the Open Quantum Materials Database"}, "ground_state": {"method": "r²SCAN", "program": "our DFT code", "energy_above_hull_meV_per_atom": 29, "magnetic_order": "antiferromagnetic"}, "notes_on_the_results": {"notes": ["The remaining notes are on the crystal's structure and ground state.", "Without a U, the gap in r²SCAN of a compound with moments on an open d shell can be several times too narrow."]}, "run_times": {"this_property": ["Our DFT code, r²SCAN single point with density of states (22 atoms, 5×5×5 k-mesh, 10×10×10 k-mesh for the density of states, spin-polarised): 3.4 min on 16 vCPUs (Intel Xeon)."]}}